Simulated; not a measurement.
{"formula": "BaMgO2", "space_group": "P4/nmm", "property": "electronic permittivity and Born charges", "method": {"name": "HSE06 perturbation theory, with the ions held, on the structure from r²SCAN", "program": "dft", "known_error": "In our tests of HSE06 on 19 crystals without moments, the electronic permittivity was typically 2% from the measured one, and at worst 35% too low."}, "notes": ["The indices and the reflectance, at normal incidence, hold well below the gap and above the vibrations, and the polarisability is by Clausius and Mossotti's relation. A single permittivity is a mean over directions, and the single index and the reflectance follow from the mean electronic permittivity. The principal indices are listed lowest first, and the birefringence is their spread.", "Tensors have x along a and y in the plane of a and b, and a Born tensor is that of the atom at its site's listed position, with a row for each direction of the field. An element's sites are numbered in the structure's order.", "The structure's stability wasn't tested in HSE06.", "The remaining notes are on the crystal's structure and ground state.", "The gap in r²SCAN is typically 20 to 30% too narrow, by our tests."], "structure": {"origin_choice": 2, "cell": {"a": 3.935, "c": 7.799}, "sites": [["Ba", "2c", 0.25, 0.25, 0.3227], ["Mg", "2c", 0.25, 0.25, 0.921], ["O", "2a", 0.75, 0.25, 0], ["O", "2c", 0.25, 0.25, 0.6609]], "relaxed_in": "r²SCAN", "starting_structure": "a calculated one from the Alexandria database"}, "values": {"electronic_permittivity": 3.55, "refractive_index": 1.88, "principal_refractive_indices": [1.869, 1.869, 1.912], "birefringence": 0.043, "reflectance_below_the_gap": 0.094, "electronic_polarisability_Å3_per_formula_unit": 6.62, "electronic_permittivity_tensor": [[3.49, 0, 0], [0, 3.49, 0], [0, 0, 3.66]], "born_charges_e": [{"site": "Ba", "mean": 2.68, "tensor": [[2.67, 0, 0], [0, 2.67, 0], [0, 0, 2.71]]}, {"site": "Mg", "mean": 1.9, "tensor": [[1.94, 0, 0], [0, 1.94, 0], [0, 0, 1.82]]}, {"site": "O1", "mean": -2.11, "tensor": [[-2.13, 0, 0], [0, -2.13, 0], [0, 0, -2.05]]}, {"site": "O2", "mean": -2.48, "tensor": [[-2.47, 0, 0], [0, -2.47, 0], [0, 0, -2.48]]}]}, "ground_state": {"method": "r²SCAN", "program": "dft", "energy_above_hull_meV_per_atom": 35, "magnetic_order": "none"}, "run_times": {"this_property": ["HSE06 single point (8 atoms, 18 k-points): 6 s on 16 vCPUs (AMD EPYC).", "HSE06 DFPT permittivity and Born charges with their ground state (8 atoms, 18 k-points, 4×4×4 k-mesh for the field's response in a reduced basis, 360-point k-mesh for the sum of the electric susceptibility, 3×3×3 k-mesh for the exact exchange in that response): 12 min on 16 vCPUs (AMD EPYC).", "Together these used 3.1 vCPU-hours."]}}